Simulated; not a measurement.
{"material": "Ag2ScAl", "structure_type": "Heusler", "space_group": "Fm-3m (225)", "method": "Plane-wave PAW DFT, on a perfect, fully ordered crystal. r²SCAN, PBEsol and RPBE each relaxed it at 0 K within its space group, and searched its primitive cell for a lower electronic or magnetic state. Each keeps its own lattice. The main method is r²SCAN, whose lattice and moments any further method takes, with no such search. Spin–orbit coupling is left out unless it's named. Each film or square line is a flawless single crystal at 295 K, with the bulk's bands, and with walls that are assumed to scatter every electron diffusely. Grain boundaries, liners, surface states and confinement are left out, so the narrowest widths only show that model's limit. It's solved in the relaxation-time approximation, in which each state takes the transport time of the nearest patch of the Fermi surface in the bulk's full Boltzmann solution for scattering by phonons. A mean is over 192 evenly spread orientations, as for long grains in series.", "lab_check": "This model passed its lab check on elemental metals' films. With diffuse faces the main method differed from 16 measured rises in resistivity of thin single-crystal films, of 6 elemental metals and nearly all from one laboratory, by 39% on average (12 too low), where our limit for passing is 50%, and gave about half of the one magnet's. It differed from 12 less certain values by a factor of 1.5 on average. An earlier study of this model missed a stricter limit on more films. Lines are unchecked. No compound has a firm check.", "conventional_cell_by_method": {"r²SCAN": {"a_A": 6.5599}, "PBEsol": {"a_A": 6.5106}, "RPBE": {"a_A": 6.6787}}, "primitive_cell_in_r²SCAN": {"vectors_A": [[0.0, 3.28, 3.28], [3.28, 0.0, 3.28], [3.28, 3.28, 0.0]], "fractional_sites": [["Sc", 0.5, 0.5, 0.5], ["Al", 0.0, 0.0, 0.0], ["Ag", 0.25, 0.25, 0.25], ["Ag", 0.75, 0.75, 0.75]]}, "largest_difference_from_a_fuller_solution_on_the_Cartesian_axes_at_5_to_20_nm_percent": {"r²SCAN": 0.2, "PBEsol": 0.3, "RPBE": 0.3, "r²SCAN with spin–orbit coupling": 0.4}, "widths_nm": [2, 3, 4, 5, 7, 10, 15, 20, 30, 50], "mean_resistivity_uohm_cm": {"r²SCAN": {"bulk": 17.3, "film": [51.2, 40.8, 35.3, 31.8, 27.7, 24.5, 22.0, 20.7, 19.5, 18.5], "line": [89.4, 65.6, 53.6, 46.3, 37.8, 31.5, 26.5, 24.0, 21.6, 19.8]}, "PBEsol": {"bulk": 17.8, "film": [50.5, 40.4, 35.1, 31.7, 27.8, 24.7, 22.2, 21.0, 19.8, 19.0], "line": [87.2, 64.2, 52.6, 45.6, 37.5, 31.3, 26.6, 24.2, 21.9, 20.2]}, "RPBE": {"bulk": 19.6, "film": [54.0, 43.4, 37.7, 34.2, 30.0, 26.8, 24.2, 23.0, 21.7, 20.8], "line": [92.2, 68.2, 56.0, 48.7, 40.1, 33.7, 28.7, 26.3, 23.9, 22.1]}, "r²SCAN with spin–orbit coupling": {"bulk": 17.7, "film": [51.8, 41.3, 35.8, 32.3, 28.2, 25.0, 22.4, 21.1, 19.9, 19.0], "line": [90.1, 66.2, 54.1, 46.8, 38.3, 31.9, 26.9, 24.5, 22.1, 20.2]}}, "least_and_most_of_the_orientations_tried_in_r²SCAN_uohm_cm": {"film": {"5 nm": [25.1, 36.0], "10 nm": [21.4, 26.5], "20 nm": [19.4, 21.6]}, "line": {"5 nm": [34.1, 50.6], "10 nm": [25.8, 33.3], "20 nm": [21.5, 24.8]}}, "by_top_face_in_r²SCAN_uohm_cm": {"(001), with the current along [110]": {"film": {"5 nm": 27.0, "10 nm": 22.2, "20 nm": 19.7}, "line": {"5 nm": 49.8, "10 nm": 32.7, "20 nm": 24.4}}, "(001), with the current at right angles to [110]": {"film": {"5 nm": 27.0, "10 nm": 22.2, "20 nm": 19.7}, "line": {"5 nm": 49.8, "10 nm": 32.7, "20 nm": 24.4}}, "(110), with the current along [1-10]": {"film": {"5 nm": 34.4, "10 nm": 26.2, "20 nm": 21.6}, "line": {"5 nm": 49.9, "10 nm": 32.7, "20 nm": 24.4}}, "(110), with the current at right angles to [1-10]": {"film": {"5 nm": 25.1, "10 nm": 21.4, "20 nm": 19.4}, "line": {"5 nm": 34.1, "10 nm": 25.8, "20 nm": 21.5}}, "(111), with the current along [10-1]": {"film": {"5 nm": 36.0, "10 nm": 26.4, "20 nm": 21.5}, "line": {"5 nm": 50.6, "10 nm": 33.3, "20 nm": 24.8}}, "(111), with the current at right angles to [10-1]": {"film": {"5 nm": 36.0, "10 nm": 26.4, "20 nm": 21.5}, "line": {"5 nm": 46.3, "10 nm": 31.6, "20 nm": 24.1}}}, "mean_resistivity_of_a_10_nm_line": {"range_across_methods_as_percent_of_their_mean": 7.4, "over_copper's_in_the_same_functional": {"r²SCAN": 3.87, "PBEsol": 3.9, "RPBE": 3.89, "r²SCAN with spin–orbit coupling": 3.93}}, "mean_resistivity_of_a_5_nm_line": {"range_across_methods_as_percent_of_their_mean": 6.5, "over_copper's_in_the_same_functional": {"r²SCAN": 3.19, "PBEsol": 3.18, "RPBE": 3.15, "r²SCAN with spin–orbit coupling": 3.22}}, "run_times": ["r²SCAN relaxation of the crystal, with a search for lower electronic states, in the DFT code (4 atoms): 37 s on 32 vCPUs (Intel Xeon).", "PBEsol relaxation of the crystal, with a search for lower electronic states, in the DFT code (4 atoms): 15 s on 32 vCPUs (AMD EPYC).", "RPBE relaxation of the crystal, with a search for lower electronic states, in the DFT code (4 atoms): 29 s on 32 vCPUs (AMD EPYC).", "r²SCAN phonons and phonon-limited resistivity, in the DFT code (4 atoms): 272 s on 32 vCPUs (AMD EPYC).", "PBEsol phonons and phonon-limited resistivity, in the DFT code (4 atoms): 182 s on 32 vCPUs (AMD EPYC).", "RPBE phonons and phonon-limited resistivity, in the DFT code (4 atoms): 286 s on 32 vCPUs (Intel Xeon).", "r²SCAN with spin–orbit coupling phonons and phonon-limited resistivity, in the DFT code (4 atoms): 1,312 s on 32 vCPUs (AMD EPYC)."]}